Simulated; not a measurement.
{"series": "Responses to fields and strains: GaN with 8 Li on cation sites and 8 X on cation sites, in a cell of 48 formula units, stress-free", "what_changes": "the element X", "about": "These values are gathered from the members' own records, and the series may have further members that aren't given here. A pair of members is compared in the methods that have both. The methods disagree on it if two put it in opposite orders, each by more than any stated margin, and it's otherwise too close to tell if one is within that margin. Signs are counted likewise. A percentage is null where the mean size is within the margin. Agreement between methods doesn't show that they're right.", "quantities": [{"quantity": "the wurtzite phase's static permittivity along c", "methods_and_checks": ["DFT, for one domain at 0 K, from structures that the learned potential PET-MAD proposed. Each functional has its own relaxations. Against measurements, the static permittivity of stress-free cells in r²SCAN+rVV10 had errors of +0 to +1% (2 values) in GaN."], "members": [{"member": "Nb", "note": "Its own record lists a doubt. In r²SCAN+rVV10 and r²SCAN the wurtzite phase's gap is under 0.6 eV, where a functional's error in the gap can weigh heavily on the responses.", "r²SCAN+rVV10": 18.2, "r²SCAN": 18.17, "HSE06": 17.2}, {"member": "Ta", "note": "Its own record lists a doubt. In PBEsol and LDA the wurtzite phase's gap is under 0.6 eV, where a functional's error in the gap can weigh heavily on the responses.", "r²SCAN+rVV10": 16.77, "r²SCAN": 16.65, "PBEsol": 17.98, "LDA": 17.93, "HSE06": 15.92}], "agreement": {"margin": 0.05, "all methods": {"on_each_member's_sign": {"agree": 2, "disagree": 0}, "on_each_pair's_order": {"agree": 1, "disagree": 0}}, "r²SCAN against r²SCAN+rVV10": {"on_each_member's_sign": {"agree": 2, "disagree": 0}, "on_each_pair's_order": {"agree": 1, "disagree": 0}, "mean_difference": -0.075, "mean_absolute_difference_as_percent_of_the_mean_size": 0.4, "mean_absolute_difference_in_changes_between_members_as_percent_of_their_mean_size": 6.3}, "HSE06 against r²SCAN+rVV10": {"on_each_member's_sign": {"agree": 2, "disagree": 0}, "on_each_pair's_order": {"agree": 1, "disagree": 0}, "mean_difference": -0.925, "mean_absolute_difference_as_percent_of_the_mean_size": 5.3, "mean_absolute_difference_in_changes_between_members_as_percent_of_their_mean_size": 10.5}}}, {"quantity": "the wurtzite phase's e33, in C/m²", "methods_and_checks": ["DFT, for one domain at 0 K, from structures that the learned potential PET-MAD proposed. Each functional has its own relaxations. This quantity wasn't checked against measurements in GaN."], "members": [{"member": "Nb", "note": "Its own record lists a doubt. In r²SCAN+rVV10 and r²SCAN the wurtzite phase's gap is under 0.6 eV, where a functional's error in the gap can weigh heavily on the responses.", "r²SCAN+rVV10": 1.14, "r²SCAN": 0.89, "HSE06": 0.77}, {"member": "Ta", "note": "Its own record lists a doubt. In PBEsol and LDA the wurtzite phase's gap is under 0.6 eV, where a functional's error in the gap can weigh heavily on the responses.", "r²SCAN+rVV10": 1.13, "r²SCAN": 0.84, "PBEsol": 1.07, "LDA": 1.47, "HSE06": 0.81}], "agreement": {"margin": 0.015, "all methods": {"on_each_member's_sign": {"agree": 2, "disagree": 0}, "on_each_pair's_order": {"agree": 0, "disagree": 1}}, "r²SCAN against r²SCAN+rVV10": {"on_each_member's_sign": {"agree": 2, "disagree": 0}, "on_each_pair's_order": {"agree": 0, "disagree": 0, "too_close_to_tell": 1}, "mean_difference": -0.27, "mean_absolute_difference_as_percent_of_the_mean_size": 23.8, "mean_absolute_difference_in_changes_between_members_as_percent_of_their_mean_size": null}, "HSE06 against r²SCAN+rVV10": {"on_each_member's_sign": {"agree": 2, "disagree": 0}, "on_each_pair's_order": {"agree": 0, "disagree": 0, "too_close_to_tell": 1}, "mean_difference": -0.345, "mean_absolute_difference_as_percent_of_the_mean_size": 30.4, "mean_absolute_difference_in_changes_between_members_as_percent_of_their_mean_size": null}}}, {"quantity": "the wurtzite phase's d33 with its plane clamped, in pm/V", "methods_and_checks": ["DFT, for one domain at 0 K, from structures that the learned potential PET-MAD proposed. Each functional has its own relaxations. This quantity wasn't checked against measurements in GaN."], "members": [{"member": "Nb", "note": "Its own record lists a doubt. In r²SCAN+rVV10 and r²SCAN the wurtzite phase's gap is under 0.6 eV, where a functional's error in the gap can weigh heavily on the responses.", "r²SCAN+rVV10": 5.78, "r²SCAN": 4.53, "HSE06": 4.09}, {"member": "Ta", "note": "Its own record lists a doubt. In PBEsol and LDA the wurtzite phase's gap is under 0.6 eV, where a functional's error in the gap can weigh heavily on the responses.", "r²SCAN+rVV10": 6.05, "r²SCAN": 4.53, "PBEsol": 6.18, "LDA": 8.42, "HSE06": 4.62}], "agreement": {"margin": 0.05, "all methods": {"on_each_member's_sign": {"agree": 2, "disagree": 0}, "on_each_pair's_order": {"agree": 0, "disagree": 0, "too_close_to_tell": 1}}, "r²SCAN against r²SCAN+rVV10": {"on_each_member's_sign": {"agree": 2, "disagree": 0}, "on_each_pair's_order": {"agree": 0, "disagree": 0, "too_close_to_tell": 1}, "mean_difference": -1.38, "mean_absolute_difference_as_percent_of_the_mean_size": 23.4, "mean_absolute_difference_in_changes_between_members_as_percent_of_their_mean_size": 100.0}, "HSE06 against r²SCAN+rVV10": {"on_each_member's_sign": {"agree": 2, "disagree": 0}, "on_each_pair's_order": {"agree": 1, "disagree": 0}, "mean_difference": -1.56, "mean_absolute_difference_as_percent_of_the_mean_size": 26.4, "mean_absolute_difference_in_changes_between_members_as_percent_of_their_mean_size": 96.3}}}, {"quantity": "the wurtzite phase's thickness coupling kt², in %", "methods_and_checks": ["DFT, for one domain at 0 K, from structures that the learned potential PET-MAD proposed. Each functional has its own relaxations. This quantity wasn't checked against measurements in GaN."], "members": [{"member": "Nb", "note": "Its own record lists a doubt. In r²SCAN+rVV10 and r²SCAN the wurtzite phase's gap is under 0.6 eV, where a functional's error in the gap can weigh heavily on the responses.", "r²SCAN+rVV10": 3.9, "r²SCAN": 2.4, "HSE06": 2.0}, {"member": "Ta", "note": "Its own record lists a doubt. In PBEsol and LDA the wurtzite phase's gap is under 0.6 eV, where a functional's error in the gap can weigh heavily on the responses.", "r²SCAN+rVV10": 4.4, "r²SCAN": 2.5, "PBEsol": 4.0, "LDA": 7.2, "HSE06": 2.6}], "agreement": {"margin": 0.15, "all methods": {"on_each_member's_sign": {"agree": 2, "disagree": 0}, "on_each_pair's_order": {"agree": 0, "disagree": 0, "too_close_to_tell": 1}}, "r²SCAN against r²SCAN+rVV10": {"on_each_member's_sign": {"agree": 2, "disagree": 0}, "on_each_pair's_order": {"agree": 0, "disagree": 0, "too_close_to_tell": 1}, "mean_difference": -1.7, "mean_absolute_difference_as_percent_of_the_mean_size": 41.0, "mean_absolute_difference_in_changes_between_members_as_percent_of_their_mean_size": 80.0}, "HSE06 against r²SCAN+rVV10": {"on_each_member's_sign": {"agree": 2, "disagree": 0}, "on_each_pair's_order": {"agree": 1, "disagree": 0}, "mean_difference": -1.85, "mean_absolute_difference_as_percent_of_the_mean_size": 44.6, "mean_absolute_difference_in_changes_between_members_as_percent_of_their_mean_size": 20.0}}}, {"quantity": "the wurtzite phase's C33, in GPa", "methods_and_checks": ["DFT, for one domain at 0 K, from structures that the learned potential PET-MAD proposed. Each functional has its own relaxations. Against measurements, the stiffness of stress-free cells in r²SCAN+rVV10 had errors of −2 to +5% (5 values) in GaN."], "members": [{"member": "Nb", "note": "Its own record lists a doubt. In r²SCAN+rVV10 and r²SCAN the wurtzite phase's gap is under 0.6 eV, where a functional's error in the gap can weigh heavily on the responses.", "r²SCAN+rVV10": 198.0, "r²SCAN": 195.0, "HSE06": 188.0}, {"member": "Ta", "note": "Its own record lists a doubt. In PBEsol and LDA the wurtzite phase's gap is under 0.6 eV, where a functional's error in the gap can weigh heavily on the responses.", "r²SCAN+rVV10": 187.0, "r²SCAN": 185.0, "PBEsol": 174.0, "LDA": 174.0, "HSE06": 176.0}], "agreement": {"margin": 1.5, "all methods": {"on_each_member's_sign": {"agree": 2, "disagree": 0}, "on_each_pair's_order": {"agree": 1, "disagree": 0}}, "r²SCAN against r²SCAN+rVV10": {"on_each_member's_sign": {"agree": 2, "disagree": 0}, "on_each_pair's_order": {"agree": 1, "disagree": 0}, "mean_difference": -2.5, "mean_absolute_difference_as_percent_of_the_mean_size": 1.3, "mean_absolute_difference_in_changes_between_members_as_percent_of_their_mean_size": 9.1}, "HSE06 against r²SCAN+rVV10": {"on_each_member's_sign": {"agree": 2, "disagree": 0}, "on_each_pair's_order": {"agree": 1, "disagree": 0}, "mean_difference": -10.5, "mean_absolute_difference_as_percent_of_the_mean_size": 5.5, "mean_absolute_difference_in_changes_between_members_as_percent_of_their_mean_size": 9.1}}}]}